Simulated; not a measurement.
{"formula": "MgGa2Te3Se", "space_group": "P1", "property": "dielectric response", "method": {"name": "r²SCAN perturbation theory for the field, and r²SCAN+rVV10 finite displacements for the vibrations, at 0 K", "program": "dft", "known_error": "In our tests against measurements, in r²SCAN, electronic permittivities of main-group and closed-shell compounds were typically 4% too high (65 crystals), and static ones under 20 were 4% off (85, mostly measured at room temperature)."}, "notes": ["The indices and the reflectance, at normal incidence, hold well below the gap and above the vibrations, and the polarisability is by Clausius and Mossotti's relation. A single permittivity is a mean over directions, and the single index and the reflectance follow from the mean electronic permittivity. The principal indices are listed lowest first, and the birefringence is their spread.", "Tensors have x along a and y in the plane of a and b, and a Born tensor is that of the atom at its site's listed position, with a row for each direction of the field. An element's sites are numbered in the structure's order.", "The listed frequencies are harmonic, at Γ and transverse, with each degenerate set given once. Stability away from Γ wasn't calculated.", "The static permittivity is for a cell that keeps its shape, so it leaves out any part from a piezoelectric strain.", "The values leave out spin–orbit coupling.", "The remaining notes are on the crystal's structure and ground state.", "The gap in r²SCAN+rVV10 is typically 20 to 30% too narrow, by our tests.", "With spin–orbit coupling a gap in r²SCAN+rVV10 is usually too narrow, so it needn't be nearer the real one than the gap without."], "values": {"static_permittivity": 10.0, "electronic_permittivity": 7.33, "ionic_permittivity": 2.67, "refractive_index": 2.71, "principal_refractive_indices": [2.654, 2.702, 2.766], "birefringence": 0.112, "reflectance_below_the_gap": 0.212, "electronic_polarisability_Å3_per_formula_unit": 34.2, "static_permittivity_tensor": [[9.86, -0.09, -0.06], [-0.09, 9.66, 0.08], [-0.06, 0.08, 10.5]], "electronic_permittivity_tensor": [[7.27, 0.08, -0.12], [0.08, 7.14, 0.15], [-0.12, 0.15, 7.58]], "born_charges_e": [{"site": "Mg", "mean": 2.03, "tensor": [[2.09, -0.38, -0.02], [0.37, 2.21, 0.02], [-0.04, -0.06, 1.8]]}, {"site": "Ga1", "mean": 2.54, "tensor": [[2.45, 0.58, -0.04], [-0.65, 2.39, 0.02], [0.11, 0.03, 2.78]]}, {"site": "Ga2", "mean": 2.53, "tensor": [[2.44, -0.47, 0], [0.48, 2.48, -0.04], [0.03, 0.06, 2.67]]}, {"site": "Te1", "mean": -1.67, "tensor": [[-1.86, -0.23, -0.27], [-0.33, -1.44, 0.29], [-0.39, 0.39, -1.7]]}, {"site": "Te2", "mean": -1.61, "tensor": [[-1.4, 0.35, -0.6], [0.19, -1.84, -0.4], [-0.52, -0.36, -1.6]]}, {"site": "Te3", "mean": -1.68, "tensor": [[-1.44, 0.38, 0.34], [0.25, -1.87, 0.45], [0.21, 0.29, -1.72]]}, {"site": "Se", "mean": -2.15, "tensor": [[-2.28, -0.23, 0.6], [-0.33, -1.93, -0.33], [0.6, -0.34, -2.24]]}], "infrared_active_frequencies_cm-1": [60, 65, 80, 85, 87, 98, 110, 141, 154, 185, 199, 206, 214, 224, 229, 241, 250, 276], "permittivity_that_each_adds": [0.04, 0.1, 0.04, 0.08, 0.03, 0.09, 0.05, 0.0, 0.01, 0.41, 0.28, 0.12, 0.2, 0.24, 0.1, 0.33, 0.31, 0.23], "other_optical_frequencies_cm-1": [], "highest_polar_longitudinal_frequency_cm-1": 292}, "structure": {"cell": {"a": 6.035, "b": 6.106, "c": 7.112, "alpha": 115.06, "beta": 113.86, "gamma": 91.01}, "sites": [["Mg", "1a", 0, 0, 0], ["Ga", "1a", 0.5273, 0.5286, 0.0087], ["Ga", "1a", 0.7612, 0.2862, 0.5197], ["Te", "1a", 0.1496, 0.1425, 0.7354], ["Te", "1a", 0.4024, 0.8855, 0.2875], ["Te", "1a", 0.9106, 0.4336, 0.2848], ["Se", "1a", 0.621, 0.6266, 0.7463]], "relaxed_in": "r²SCAN+rVV10", "starting_structure": "a calculated one from the Open Quantum Materials Database"}, "ground_state": {"method": "r²SCAN+rVV10", "program": "dft", "energy_above_hull_meV_per_atom": 43, "magnetic_order": "none"}, "notes_on_the_results": {"notes": ["Of the 2.67 that the ions add to the mean permittivity, 0.41 comes from the vibration at 185 cm⁻¹ (kinetic energy 61% Ga and 35% Te), 0.33 from that at 241 cm⁻¹ (82% Mg) and 0.31 from that at 250 cm⁻¹ (83% Mg). The polar vibrations' mean frequency, weighted by what each adds and taken over inverse squares, is 158 cm⁻¹. That leaves out those under 65 cm⁻¹, which together add only 0.04.", "The lowest optical vibration's kinetic energy is 73% Te and 12% Ga, and the highest one's 81% Mg and 13% Se."]}, "run_times": {"this_property": ["r²SCAN+rVV10 finite-difference Γ-point phonons with their ground state (7 atoms, 96 k-points): 4.1 min on 16 vCPUs (Intel Xeon).", "r²SCAN DFPT permittivity and Born charges with their ground state (7 atoms, 96 k-points, 180-point k-mesh for the density and further k-points of its own for the field's response): 2.5 min on 16 vCPUs (Intel Xeon).", "Together these used 1.8 vCPU-hours."]}}